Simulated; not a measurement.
{"formula": "YOF", "space_group": "R-3m", "property": "point defect", "of": {"defect": "interstitial F"}, "method": {"name": "r²SCAN supercell at one k-point, searched from several starting structures in PBEsol, relaxed in VASP, given its energies by single points in our DFT code, corrected for its size, and set against HSE06's band edges, with VASP's changes of energy in a larger supercell of 132 atoms", "program": "VASP 6.6.1 for the supercells' structures, with our DFT code for their energies, our DFT code for the band edges and the permittivity, and pydefect 0.10.1 for the correction", "known_error": "This sort of defect wasn't checked systematically, but donors' levels deeper than 0.1 eV were 0.4 eV from measured ones on average, and anion vacancies' 0.6 eV; formation energies were 0.5 eV off for Schottky and Frenkel pairs, nearly all in halides, and a like calculation of neutral oxygen vacancies was 0.8 eV off; those tests had no larger supercell. All those tests but the oxygen vacancies' had VASP's energies for the supercells, and not our DFT code's. The cells weren't relaxed again in our DFT code, which would usually change the energies only slightly."}, "notes": ["Charges from +3 to −1 were calculated, in a supercell of 66 atoms whose images lie 10.0 Å apart. There, at one mean-value k-point, away from Γ, VASP relaxed 16 defect structures with PBEsol, and then, with r²SCAN, the best at each charge that the defect held. A relaxation stops, often at its first step in the second functional, once it is predicted to gain under 4 meV more in the first or 8 meV in the second, and that gain is counted. One that runs out of steps may have up to 50 meV left. The size correction (after Kumagai and Oba) uses a static permittivity of 11.7 to 12.5 by axis.", "The remaining notes are on the crystal's structure and ground state.", "The gap in r²SCAN is typically 20 to 30% too narrow, by our tests."], "caution": "Some of these results are doubtful; see the notes after them.", "values": {"host_band_gap_eV": 6.64, "stable_charges": null, "transition_levels": [{"charges": "+3/+2", "above_valence_band_eV": null, "below_conduction_band_eV": null}], "formation_energy_with_fermi_level_at_valence_band_top_eV": {"+3": -1.25, "+2": null}, "formation_energy_with_fermi_level_in_mid_gap_eV": null, "growth_for_these_energies": {"favours_the_defect": "most", "chemical_potentials_from_elements_at_0_K_eV": {"F": -3.27}, "in_equilibrium_with": ["O₂ gas at 1000 K and 1 bar", "solid Y₃O₂F₅ (structure by analogy)"]}, "opposite_growth": {"chemical_potentials_from_elements_at_0_K_eV": {"F": -6.18}, "in_equilibrium_with": ["elemental Y", "solid Y₂O₃ from the Materials Project"], "adds_to_formation_energy_eV": 2.9}}, "structure": {"cell": {"a": 3.797, "c": 18.905}, "sites": [["Y", "6c", 0, 0, 0.2415], ["O", "6c", 0, 0, 0.1213], ["F", "6c", 0, 0, 0.3696]], "relaxed_in": "r²SCAN", "starting_structure": "a measured one from the Crystallography Open Database"}, "ground_state": {"method": "r²SCAN", "program": "our DFT code", "energy_above_hull_meV_per_atom": 0, "magnetic_order": "none"}, "notes_on_the_results": {"notes": ["Aligned by the mean electrostatic potential, HSE06's valence-band top lies 0.75 eV below r²SCAN's, and its conduction-band bottom 0.39 eV above r²SCAN's, whose gap is 5.50 eV with the supercell's settings. Unless it is said below, a deep level stays put while those edges move, so its depth changes by that edge's shift.", "The formation energies and levels are from single points in our DFT code with r²SCAN, at the same k-point, on the structures that VASP relaxed: the perfect cell's and the defect's at charges of +3, +2, +1, 0 and −1, and also as the trapped hole distorts it. The elements' energies are our DFT code's too, as the chemical potentials are. The structures, the spins, the orbitals that decide which states count, the changes in the larger supercell and the relaxation that follows a capture are VASP's. So are r²SCAN's own gap and band edges above.", "With r²SCAN, VASP also relaxed the states that are stable or nearly so in a larger supercell, of 132 atoms whose images lie 12.8 Å apart, and corrected them likewise. That changed their energies by −0.10 eV at +3, +0.02 eV at +1, +0.06 eV at 0, 0.00 eV at 0 with the hole trapped and +0.01 eV at −1. The results include those changes, while the structures, the relaxation that follows a capture and any other state's energy are the first cell's. Counting from the valence-band top, the first cell alone gave (+3/+1) unsettled at 0.78 eV; (+1/−1) at 1.64 eV. Not all of that is settled.", "The level (+3/+2) isn't settled: at a charge of +2, its electron might trap itself in so polar a crystal, and no distortion that would trap it was calculated. Whatever that state's energy, the charges +3 and +1 cross 0.84 eV above the valence-band top and 5.80 eV below the conduction-band bottom.", "At a charge of −1, it has 6 O at 2.47 Å, 6 Y at 2.52 to 2.55 Å and 2 F at 2.52 to 2.55 Å. At a charge of +1, it has 3 Y at 2.25 to 2.41 Å, 1 O at 2.30 Å and 3 F at 2.45 to 2.53 Å, and one O atom has moved 1.8 Å away from it. At a charge of +3, it has 4 Y at 2.28 to 2.55 Å, 3 O at 2.51 to 2.73 Å and 3 F at 2.58 to 2.69 Å, and one O atom has moved 2.4 Å away from it.", "From its element at 0 K, whatever else that would form, it costs 3.27 eV less.", "The following capture's numbers are only for information, and aren't settled, since the energy of one of its two charges isn't. At a charge of 0 the defect can capture an electron from the conduction-band bottom, which frees 5.22 eV. The atoms then move, by 3.1 amu^½ Å in mass-weighted distance, and give 1.71 eV to phonons, so the emission peaks at 3.51 eV. Of that relaxation, 0.42 eV is the correction for the cell's size, mostly for the ions' polarisation beyond it. The motion and its forces are only those within the cell. By the forces that set off that motion, the phonons' mean energy is 51 meV, and so the Huang–Rhys factor is 34. That makes the band 0.69 eV wide at half its height in the cold, and 0.80 eV at 300 K. The two states' parabolas cross 1.8 eV up, which is the classical barrier to capture without light. Any error in HSE06's gap passes into these energies. This capture is at the level (0/−1), 1.42 eV above the valence-band top and 5.22 eV below the conduction-band bottom. That isn't among the levels above, since the state at a charge of 0 misses being stable by 0.21 eV where it comes nearest. In that state the hole traps itself. It is shared by two O, which close from 2.73 to 2.32 Å and hold 42% and 37% of its orbital.", "These further numbers aren't settled. A state at a charge of +2 isn't counted, since this method can't put a further, loosely held hole on the same footing as the trapped first one. If it is counted, then by r²SCAN's own states, at +3, +2, +1, 0 and −1, without the trapped one, (+3/+2) lies 0.80 eV above the valence-band top, and (+2/+1) lies 0.89 eV above the valence-band top.", "Whether a charge more negative than +2 is stable isn't known, since that turns on an energy that this method can't give.", "These numbers aren't settled, and are only for information. The charges that came out stable are +3, +1 and −1. With the Fermi level at the valence-band top, the formation energy came out at 5.15 eV or less at a charge of +2, 0.43 eV at +1, 2.28 eV at 0 and 3.70 eV at −1. A bound isn't a run's energy, but that of the next charge with a weakly bound carrier added. Counted from the valence-band top, the runs put the level (+3/+1) at 0.84 eV and the level (+1/−1) at 1.63 eV. In mid-gap the formation energy came out at 0.38 eV.", "F₂ and O₂ are taken as no richer than at 1000 K and 1 bar, and all else is at 0 K. With the Fermi level less than 0.42 eV above the valence-band top its energy is below zero, so it would form until it had pushed the Fermi level back.", "The size correction reaches 1.7 eV in the first supercell, so the energy at a charge of +3 is less sure. Only its likeliest places were calculated, so a lower one may have been missed. At a charge of +3 it has pushed one O so far that it may have taken that atom's site, and left that atom as the interstitial. The two may then cost less apart. Only the nearest neighbours are listed, so longer bonds may be left out. HSE06 often makes so wide a gap too narrow, by a few tenths of an eV or, in the widest, by over 2 eV, so levels may lie further from one edge or both than is given, and one just inside the true gap may be missed. The edges' error also passes into the formation energies of charged states, and of those with a shallow or localised carrier."]}, "run_times": {"this_property": ["Our DFT code, r²SCAN single point, 8 runs: from 3 s (6 atoms, 108 k-points) to 61 s (67 atoms, 1 k-point, spin-polarised, charged cell) on 4 vCPUs, summing to 3.9 min.", "Our DFT code, HSE06 single point with band energies (6 atoms, 64 k-points, bands at 4 k-points): 24 s on 16 vCPUs (Intel Xeon).", "Our DFT code, r²SCAN single point with band energies, 2 runs (6 atoms, 256 k-points): 3 s (bands at 4 k-points) and 8 s (bands at 21 k-points) on 4 vCPUs.", "Our DFT code, r²SCAN DFPT Γ-point phonons, permittivity and Born charges with their ground state (6 atoms, 108 k-points, 108-point k-mesh for the density and further k-points of its own for the field's response): 9 s on 4 vCPUs (AMD EPYC).", "pydefect, finite-size charge corrections, 33 runs: 1 to 4 s each on 4 vCPUs (AMD EPYC), summing to 76 s.", "Its runs, timed or not, include those on the perfect crystal, and any on an element, but not those behind its hull of competing phases."]}}